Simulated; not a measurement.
{"formula": "In4Se5S", "space_group": "C2/m", "property": "surface energy and work function", "of": {"face": "(0 0 1)", "termination": "half a plane of Se, with Se at 1.14 Å and In at 1.82 Å beneath it as cut"}, "method": {"name": "r²SCAN+rVV10 on a slab", "program": "dft", "known_error": "In our r²SCAN tests, work functions were 0.2 eV too low on average and up to 0.7 (37 faces of 16 crystals), and five elements' mean surface energies within 21% of measurement; compounds' are untested."}, "notes": ["The surface stress is rough: in our test on one face of a metal, it went from 0.8 to 1.9 N/m with the mesh and the thickness.", "The cut leaves half of one plane on each side, and a face that ends in a whole plane can have very different values.", "The cut breaks 6.0 In–Se (2.74 Å) bonds per nm², for the two new faces together.", "The slab is bare and stoichiometric. A learned potential (PET-OMat) chose its cut and starting positions, from which r²SCAN+rVV10 relaxed it, with its middle held. A reconstruction may have been missed, and no other thickness was tried."], "caution": "Some of these results are doubtful; see the notes after them.", "structure": {"cell": {"a": 16.922, "b": 3.912, "c": 7.914, "beta": 106.48}, "sites": [["In", "4i", 0.1716, 0, 0.6199], ["In", "4i", 0.4952, 0, 0.2397], ["Se", "2a", 0, 0, 0], ["Se", "4i", 0.3334, 0, 0.1505], ["Se", "4i", 0.3399, 0, 0.6305], ["S", "2c", 0, 0, 0.5]], "relaxed_in": "r²SCAN+rVV10", "starting_structure": "a calculated one from the Alexandria database", "slab": {"atoms": 40, "thickness_A": 15.2, "surface_cell": {"a": 3.91, "b": 16.92, "gamma": 90.0}}}, "values": {"surface_energy_J_per_m2": 0.38, "work_function_eV": null, "tensile_surface_stress_averaged_over_directions_N_per_m": -0.1, "outer_atoms_move_out_from_slab_middle_A": {"Se": 0.52}}, "ground_state": {"method": "r²SCAN+rVV10", "program": "dft", "energy_above_hull_meV_per_atom": 65, "magnetic_order": "none"}, "notes_on_the_results": {"notes": ["The crystal has next to no gap, but the slab has one of 0.49 eV, and its Fermi level is taken at the middle of that. So its levels are unreliable, and aren't given as values.", "Relaxing moves In atoms by up to 1.1 Å, so the values are of a face that has rearranged, and may no longer end as it was cut.", "The atoms of so soft a crystal can stay where the learned potential left them, with forces under the limit, so the outer atoms' moves are unsure.", "The remaining notes are on the crystal's structure and ground state.", "The ground state's bands, in r²SCAN+rVV10, touch or overlap only slightly, and that functional can close a real gap."]}, "run_times": {"this_property": ["The learned potential PET-OMat, first guess at the structure, which DFT may not use (10 atoms): 8 s on 4 vCPUs (AMD EPYC).", "The learned potential PET-OMat, screening and relaxations of candidate slabs, 4 runs (at most 112 atoms): from 30 s (1 face) to 6.3 min (16 faces) on 16 vCPUs (AMD EPYC), summing to 11 min.", "r²SCAN+rVV10 relaxation in a fixed cell (20 atoms, 50 k-points, cell with vacuum, 5 steps): 91 s on 4 vCPUs (Intel Xeon 6975P-C).", "r²SCAN+rVV10 relaxation in a fixed cell, 2 runs (cell with vacuum): 7 s (40 atoms, 30 k-points, 7 steps) and 12 s (80 atoms, 10 k-points, 8 steps) on one H100 GPU.", "r²SCAN+rVV10 single point, 2 runs: 71 s (20 atoms, 98 k-points, cell with vacuum) and 2.3 min (10 atoms, 784 k-points) on 4 vCPUs (Intel Xeon).", "r²SCAN+rVV10 single point, 3 runs: from 4 s (20 atoms, 504 k-points) to 5 s (20 atoms, 441 k-points) on one H100 GPU, summing to 15 s.", "r²SCAN+rVV10 single point (80 atoms, 21 k-points, cell with vacuum): 2.7 min on 16 vCPUs (AMD EPYC).", "r²SCAN+rVV10 single point with band energies (20 atoms, 98 k-points, bands at 26 k-points, cell with vacuum): 4 s on one H100 GPU.", "r²SCAN+rVV10 single point with band energies, 2 runs (cell with vacuum): 2.3 min (40 atoms, 56 k-points, bands at 21 k-points) and 6.4 min (80 atoms, 21 k-points, bands at 11 k-points) on 16 vCPUs (Intel Xeon).", "Together these used 6.2 vCPU-hours and 38 s of an H100.", "These runs were for 3 cuts of its faces together."]}}